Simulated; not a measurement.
{"defect": "C in place of N", "passivant": "H", "place": "3.6 Å into the Al₀.₂₅Ga₀.₇₅N from interface 1, the Ga face, (0001), of GaN under Al₀.₂₅Ga₀.₇₅N", "stack": "Al₀.₂₅Ga₀.₇₅N on GaN(0001)", "series": ["H beside an impurity on one N site of Al₀.₂₅Ga₀.₇₅N (at N193) in a stack of Al₀.₂₅Ga₀.₇₅N on GaN(0001), by the impurity"], "model": "The clean cell has 320 atoms and is 12.7 × 11.0 Å in the plane. It repeats 13 Å of GaN and 13 Å of Al₀.₂₅Ga₀.₇₅N, with no vacuum. The cell is a coherent (0001) superlattice of 13 Å of GaN and 13 Å of Al₀.₂₅Ga₀.₇₅N, with GaN's r²SCAN lattice constant in the plane (a = 3.184 Å). The Al₀.₂₅Ga₀.₇₅N is stretched by 0.7%. An alloy is ordered, so that each site's four neighbours have their sublattice's mean composition, and its band edges differ somewhat from a random one's. The stack has no carriers to screen its interfaces' polarisation charges, so each layer has a field, and there is no electron gas. It was built from the ideal lattices, and r²SCAN relaxed its atoms and its period.", "method": "Plane-wave PAW DFT in our DFT code, with waves that fade out about a cutoff of 510 eV and end at 561, the one k-point (¼, ¼, ¼) and 0.01 eV of Gaussian smearing. The meta-GGA r²SCAN and the screened hybrid HSE06 each relaxed all the atoms, at a fixed lattice. The learned potential PET-MAD, which knows no charge, relaxed 52 starts of the bare defect and 84 with the passivant, and proposed their forms. Rough neutral single points, and then the relaxed states' orbitals, suggested which charges could be stable with the Fermi level between about -0.2 and 3.5 eV on HSE06's scale below. No charge past ±4 was tried, nor past ±2 in a cell that differs from the clean one only by an O atom or an added H. r²SCAN relaxed the likeliest forms, and any that were built by rule, with the charge +4, +3, +2, +1, 0 or −1 when bare and +4, +3, +2, +1 or 0 with the passivant. In each charge that the bare defect or the passivated one held, it also relaxed any new form among the lowest two that another learned potential found from those forms and 32 or more distortions. For the bare and the passivated defect that search had two rounds, whose starts and forms are counted together, repeats included. The second had more and other distortions, and handed up to twice as many forms to r²SCAN. HSE06 relaxed the lowest of them, and further starts. Each charge's lowest state was then solved again with a free spin and a search for lower electronic states. A charge counts only if it stays at the defect, and its periodic images are removed by this study's own solution of Komsa and Pasquarello's model for layered dielectrics. The single points are only of the charges that HSE06 holds. So small a cell can't show a shallow level. A layer's band edges are calculated apart, in the same functional on a k-mesh, and lined up by the potential at its inner atoms. They are the bulk material's, and lack a thin layer's confinement, though a monolayer's are those of the lone sheet. A crystal's have r²SCAN's shift from spin–orbit coupling, which nothing else has, and a glass's lie in the tails of its bands. No energy has vibrations or temperature.", "known_errors": "Against 10 measured activation energies of H₂'s reaction with dangling bonds and of the H's loss, with zero-point terms, HSE06 was 0.35 eV off on average (16% of their size). That missed our marks, but beat predicting no change between like cases. The others' mean misses were: HISS 0.36 eV (17%), r²SCAN 0.39 eV (18%). At the Si and Ge of a channel, its barriers counted from H₂ in the gas were on average 0.33 eV too low (21%), and its energies to free an H atom 0.48 eV too high (18%). Some of the measured barriers count from H₂ dissolved in the oxide, which could move that first error by 0.1 eV (6%) either way. Those are all in Si, SiGe, SiC or SiO₂, and no other material's, passivant's or step's energy was checked. r²SCAN's anharmonic X–H stretches were on average 2.6% from 12 measured ones, some of them on free surfaces. That failed our check, as it did no better between like cases than predicting no change. Against 10 measured levels of dangling bonds at Si and SiC under SiO₂, HSE06 was 0.58 eV off on average (28% of the gap). That failed our check, as it did no better between like cases than predicting no change. On Si its +1/0 levels were on average 0.31 eV too low (28%), and its 0/−1 levels 0.13 eV too high (12%). On SiC those of a C adatom over a second-layer C, which may not be the measured centre, were 2.01 eV too high (62%). Against 46 measured levels of main-group defects in bulk crystals, placed in the middle of such stacks' channels, HSE06 gave a value for 43, and was 0.13 eV off on average (7% of the gap). That missed our marks, but beat predicting no change between like cases. Against 24 measured levels of transition metals placed likewise, HSE06 was 0.18 eV off on average (13% of the gap). That passed our check. Against 7 measured valence offsets of heterojunctions, HSE06 was 0.12 eV off on average (23% of their size). That missed our marks, but beat predicting no change between like cases. HSE06's isotropic hyperfine couplings were a median of 22% from 9 measured ones. That missed our marks, but beat predicting no change between like cases. A 4×4 k-mesh moved r²SCAN's formation energies of seven defects by up to 0.03 eV (about 1%) in a stack on Si that is 12 Å wide, and a Si vacancy's by 0.18 eV (about 5%) in one of 11 Å. The search for forms had one round unless the method says two, and it can miss a lower one, above all in a glass. After one round, a harder search put some charge over 0.1 eV lower in r²SCAN in 18 of 70 random defects, by 0.55 eV on average (19% of those formation energies) and up to 1.3. After two, a third round did so in 8 of 50 others, by 0.47 eV on average (23% of those formation energies) and up to 1.0. A state with fewer than two unpaired electrons had our DFT code's light search for lower electronic states, and its standard one lowered none of 180 such states. In 139 defects, VASP's r²SCAN levels on the same structures differed by 0.02 eV on average (0.8% of the first layer's HSE06 gap). In 73 cases drawn at random, a wider search from another seed found a passivated form over 0.1 eV lower in r²SCAN for 21, by up to 3.44 eV (74% of its binding energy). In 69 cases, VASP's r²SCAN binding energy on the same structures differed by 0.03 eV on average (0.5%).", "notes": ["The lone interstitial: In HSE06's charge +1 it brings the new bonds N166–Ga214, Ga214–H321 and N230–H321. In HSE06's charge −1 it brings the new bonds Al210–H321, Ga214–H321 and Ga218–H321.", "With the passivant: None of the other charges that were tried gave HSE06 a deep level in that range. This cell can't show a shallow level."], "conventions": "Edges, levels and orbitals count from each functional's own valence edge of GaN, where that layer comes nearest to the bare defect, though a lone interstitial inside that layer counts from the edge at its own place. A built-in field makes that edge vary with depth, which moves any energy that changes the charge. A binding energy is what it takes to remove the passivant, and a reaction energy is negative where passivation gives energy off. An energy at an edge or at mid-gap has the Fermi level there in GaN, and each defect in its lowest held charge. Atoms keep their numbers in the clean stack, added ones follow those, and z runs across the layers. Each near atom is at its periodic image nearest the defect, so a bond may cross the cell's edge. An IAO charge is an atom's charge in our DFT code's intrinsic atomic orbitals.", "band_edges_eV": {"HSE06": {"GaN": {"valence": 0.0, "conduction": 3.21}, "Al₀.₂₅Ga₀.₇₅N": {"valence": -0.18, "conduction": 3.53}}, "HISS": {"GaN": {"valence": 0.0, "conduction": 4.06}, "Al₀.₂₅Ga₀.₇₅N": {"valence": -0.2, "conduction": 4.39}}, "TASK": {"GaN": {"valence": 0.0, "conduction": 3.11}, "Al₀.₂₅Ga₀.₇₅N": {"valence": -0.19, "conduction": 3.49}}, "r²SCAN": {"GaN": {"valence": 0.0, "conduction": 2.36}, "Al₀.₂₅Ga₀.₇₅N": {"valence": -0.18, "conduction": 2.72}}, "G₀W₀ from HSE06, in the bulk crystal, on HSE06's scale, with no like correction to the defect's levels": {"known_error": "G₀W₀'s edges aren't shown to be better than the hybrids'. It has no vertex terms or vibrations, its gap of Si is 1.41 eV, or 26% over the 1.12 measured at room temperature, and a start from r²SCAN made seven crystals' gaps 6 to 15% narrower.", "GaN": {"valence": -0.8, "conduction": 3.11}, "Al₀.₂₅Ga₀.₇₅N": {"valence": -1.01, "conduction": 3.47}}}, "binding_energy_eV": {"against a free H atom": {"with both in charge 0": {"HSE06": 3.45, "HISS": 3.49, "r²SCAN": 3.33}, "at the valence edge": {"HSE06": 3.27, "HISS": 3.04, "r²SCAN": 3.33}, "at mid-gap": {"HSE06": 2.73, "HISS": 2.74, "r²SCAN": 2.61}, "at the conduction edge": {"HSE06": 1.12, "HISS": 0.71, "r²SCAN": 1.43}}, "against interstitial H, as found at one place 5.0 Å into the Al₀.₂₅Ga₀.₇₅N": {"at the valence edge, where HSE06 gives that the charge +1": {"HSE06": 0.32, "r²SCAN": 0.92}, "at mid-gap, where HSE06 gives that the charge +1": {"HSE06": 1.38, "r²SCAN": 1.38}, "at the conduction edge, where HSE06 gives that the charge −1": {"HSE06": 0.61, "r²SCAN": 1.09}}}, "reaction_energy_at_mid-gap_eV": {"exchanging atoms with H₂ molecules": {"HSE06": -0.46, "HISS": -0.48, "r²SCAN": -0.28}}, "effect on the gap of GaN": {"bare, it has a deep level in the gap; with the passivant, it is neutral across the gap": ["HSE06", "HISS", "r²SCAN"]}, "lowest_held_charges_as_the_Fermi_level_rises_through_that_gap": {"bare": {"HSE06": ["+1", "0", "−1"], "HISS": ["+1", "0", "−1"], "TASK": ["0", "−1"], "r²SCAN": ["0", "−1"]}, "passivated": {"HSE06": ["0"], "HISS": ["0"], "r²SCAN": ["0"]}}, "charge_transition_levels_eV": {"bare": {"+1/0": {"HSE06": 0.18, "HISS": 0.45, "TASK": -0.09}, "0/−1": {"HSE06": 0.88, "HISS": 1.27, "TASK": 0.51, "r²SCAN": 0.46}}, "passivated": "No deep level was found."}, "agreement_of_the_functionals": {"spread_of_the_binding_energy_at_mid-gap": "0.13 eV, or 5% of HSE06's binding energy", "all_give_the_reaction_with_the_elements_one_sign": true, "all_give_one_effect_on_the_gap": true}, "bare_at_mid-gap_in_HSE06": [{"charge": "−1", "net_spin_moment_mu_B": 0, "atoms": [{"atom": "C321", "bonds_angstrom": {"Al177": 1.92, "Ga221": 1.924, "Ga213": 1.924, "Ga217": 1.925}, "bond_angles_degrees": [108.8, 108.9, 108.9, 110.0, 110.1, 110.1], "iao_charge": -1.04}], "new_bonds_angstrom": {"Al177–C321": 1.92, "Ga213–C321": 1.92, "Ga217–C321": 1.92, "Ga221–C321": 1.92}, "largest_move_of_a_host_atom_angstrom": {"within 5 Å": 0.04, "beyond": 0.01}, "localised_orbitals": [{"eV": 0.49, "spin": "both", "filling": 1.0, "share_on_the_near_atoms": 0.79, "largest_shares": {"C321": 0.34, "Ga213": 0.08, "N207": 0.07, "N206": 0.07}}, {"eV": 0.53, "spin": "both", "filling": 1.0, "share_on_the_near_atoms": 0.79, "largest_shares": {"C321": 0.32, "Ga221": 0.07, "N199": 0.07, "N197": 0.07}}, {"eV": 0.54, "spin": "both", "filling": 1.0, "share_on_the_near_atoms": 0.75, "largest_shares": {"C321": 0.36, "Al177": 0.08, "N229": 0.06, "N237": 0.06}}], "included_correction_for_periodic_images_eV": 0.1}], "passivated_in_HSE06": [{"charge": "0", "net_spin_moment_mu_B": 0, "atoms": [{"atom": "C321", "bonds_angstrom": {"H322": 1.095, "Ga213": 1.998, "Ga217": 1.999, "Ga221": 2.011}, "bond_angles_degrees": [79.8, 80.1, 105.5, 105.6, 112.5, 169.5], "iao_charge": -1.01}, {"atom": "H322", "bonds_angstrom": {"C321": 1.095, "Al177": 1.876}, "bond_angles_degrees": [82.1], "iao_charge": 0.23}], "new_bonds_angstrom": {"Al177–H322": 1.88, "Ga213–C321": 2.0, "Ga217–C321": 2.0, "Ga221–C321": 2.01, "C321–H322": 1.09}, "largest_move_of_a_host_atom_angstrom": {"within 5 Å": 0.15, "beyond": 0.02}, "included_correction_for_periodic_images_eV": 0.0, "near_atoms_angstrom": {"C321": [0.41, -0.24, 0.27], "H322": [-0.41, 0.24, -0.27], "Al177": [0.56, -0.33, -1.76], "Ga217": [0.54, 1.61, 1.02], "Ga213": [-1.13, -1.27, 1.02], "Ga221": [2.07, -1.19, 0.9], "N197": [-1.12, 2.46, 0.35], "N201": [-2.7, -0.27, 0.35], "N169": [0.52, 1.51, -2.26], "N165": [-1.05, -1.21, -2.26], "Ga181": [-1.08, 2.46, -1.62], "Ga185": [-2.67, -0.3, -1.62], "Al209": [-2.68, 1.54, 0.95], "N206": [2.14, 2.49, 0.34], "N207": [-1.09, -3.1, 0.34], "N173": [2.11, -1.22, -2.29], "N233": [0.5, 1.54, 2.96], "N229": [-1.09, -1.21, 2.96], "N237": [2.04, -1.18, 2.87]}}], "hydrogen's_vibrations_in_r²SCAN": {"charge": "0", "harmonic_modes_of_its_H_with_all_other_atoms_held_per_cm": [622, 956, 2912], "their_zero_point_energy_eV": {"H": 0.278, "D": 0.197}}, "higher_forms_with_the_passivant": {"charge 0": {"r²SCAN": [{"eV_higher": 0.75, "net_spin_moment_mu_B": 0, "new_bonds_angstrom": {"Al177–C321": 1.94, "N202–H322": 1.02, "Ga213–C321": 1.97, "Ga217–C321": 1.94, "Ga221–C321": 1.88, "Ga221–H322": 1.87}, "broken_bonds_angstrom": {"N202–Ga221": 2.74}}, {"eV_higher": 1.08, "net_spin_moment_mu_B": 0, "new_bonds_angstrom": {"N169–H322": 1.04, "Al177–C321": 1.89, "Al177–H322": 1.82, "Ga213–C321": 1.96, "Ga217–C321": 1.95, "Ga221–C321": 1.96}, "broken_bonds_angstrom": {"N169–Al177": 2.46}}, {"eV_higher": 1.19, "net_spin_moment_mu_B": 0, "new_bonds_angstrom": {"N165–H322": 1.03, "Al177–C321": 1.89, "Ga213–C321": 1.92, "Ga217–C321": 1.93, "Ga221–C321": 1.93}}]}}, "charges_tried_and_not_held_with_the_passivant": {"r²SCAN": {"+4": "a hole lay in the stack's own filled states, wholly or in part", "+3": "a hole lay in the stack's own filled states, wholly or in part"}}, "run_times": ["r²SCAN relaxation in our DFT code, 21 runs (320 to 321 atoms): 90 to 463 s each on 16 vCPUs (AMD EPYC, Intel Xeon).", "search of the defect's forms with the learned potential PET-MAD, 6 runs (320 to 321 atoms): 154 to 409 s each on 16 vCPUs (AMD EPYC, Intel Xeon).", "r²SCAN single point with a search for lower states in our DFT code, 4 runs (320 to 321 atoms): 120 to 229 s each on 32 vCPUs (AMD EPYC, Intel Xeon).", "r²SCAN rough single points on the proposed forms in our DFT code, 15 runs (320 to 321 atoms): 67 to 384 s each on 16 vCPUs (AMD EPYC, AMD EPYC 9755, Intel Xeon 6975P-C).", "r²SCAN relaxation in our DFT code, 64 runs (320 to 321 atoms): 11 to 68 s each on one H100.", "relaxations with a learned potential, and not DFT, 17 runs (320 to 321 atoms): 6 to 21 s each on one shared H100.", "r²SCAN single point with a search for lower states in our DFT code, 8 runs (320 to 321 atoms): 15 to 49 s each on one H100.", "HSE06 relaxation in our DFT code (320 atoms): 226 s on 32 vCPUs (AMD EPYC).", "HSE06 single point with a search for lower states in our DFT code, 4 runs (320 to 321 atoms): 48 to 52 s each on one H200.", "HSE06 relaxation in our DFT code, 6 runs (320 to 321 atoms): 17 to 112 s each on one H100.", "HSE06 single point with a search for lower states in our DFT code, 4 runs (320 to 321 atoms): 53 to 124 s each on one H100.", "HISS single point with a search for lower states in our DFT code, 4 runs (320 to 321 atoms): 65 to 150 s each on one H100.", "HISS single point with a search for lower states in our DFT code (320 atoms): 78 s on one H200.", "TASK single point with a search for lower states in our DFT code, 3 runs (320 atoms): 15 to 30 s each on one H100.", "TASK single point with a search for lower states in our DFT code (320 atoms): 158 s on 32 vCPUs (AMD EPYC).", "r²SCAN displacements of hydrogen in our DFT code (321 atoms): 652 s on 16 vCPUs (AMD EPYC 9755).", "r²SCAN relaxation in our DFT code, 7 runs (321 atoms): 126 to 360 s each on 32 vCPUs (AMD EPYC, Intel Xeon).", "HSE06 relaxation in our DFT code, 6 runs (321 atoms): 16 to 29 s each on one H200."]}